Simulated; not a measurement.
{"film": "amorphous In–Ga–Zn oxide (In:Ga:Zn = 2:1:3)", "defect": "a proton", "series": "Protons in whole cells of amorphous In–Ga–Zn oxides, from film to film", "method": "Plane-wave PAW DFT in our DFT code, at the one k-point (¼, ¼, ¼) and at the film's own fixed lattice. r²SCAN found the structures, with the middle of a smooth cutoff at 330 eV in the searches and then at 540 eV. HSE06, DD-PBE0 and HISS are single points at those structures, at 510 eV. DD-PBE0 has 1/ε∞ = 0.26 of exact exchange, by the film's calculated ε∞, and HISS is a double range-separated hybrid. An even number of electrons was relaxed without spin, and then tested for a lower magnetic state in r²SCAN, but not in the hybrids. \"HSE06, relaxed\" has each structure converged again in HSE06. The search alone was at the k-point (½, ½, ½). A site is named by the metals about its O in the perfect film. The proton was relaxed from three starts on every O, and from more on the lower ones, with no anneal of the film. The hydride was relaxed in holes throughout the cell, and again about the lowest. A minimum or a hop wasn't kept if its atoms that move over 0.5 Å are 20 or more, and form a chain across the cell, and so join their own images. A glass can relax for good when it's disturbed. So at low or limiting minima the defect was undone and the film relaxed, and any gain of over 0.05 eV was added back there, and at each minimum that is nearer to that film than to the first. That test can miss a gain, so a low site may still owe some of its depth to one. It can also find a gain that a form hadn't taken, which puts that form too high. At −1, H was also searched throughout the cell as a hydroxyl beside two electrons that metals trap, mostly by drawing two metals together as the O between them made way. That search was at (¼, ¼, ¼), and passed over any form whose undoing left the glass itself lower. Each such form has its own correction for images. It had no hops, so how fast it arises is unknown. Hops between those minima were then tried in rounds, the likeliest to carry the flow first, by nudged elastic bands or from guessed saddles, and each saddle was converged and relaxed down both sides. It gets the lesser of their gains, and lies no lower than either. A converged elastic band also joins its own ends, at its top, and a low one that failed to was run longer, with twice the images. A band can step over a narrow saddle or a gain, or pass through a minimum or a hop that spans the cell, and so may join its ends too low. The search paired only minima whose O lie within 3.5 Å in the perfect film, and tried at most two hops between two O. But the film can shift two O together, so a last stage also allowed pairs whose O lie further apart, and any hop that was guessed to be low. It tried those that were likely to lower the way across, in up to six rounds. The long-range barrier is the top of the lowest way that was found from a site to its own periodic image, over the cell's lowest site, without the zero-point energy. The diffusivity D is that of one defect in equilibrium on the whole periodic network, as the mean of three axes. The search aims at the lowest way in any direction, so D is often that of one channel, which repeats from cell to cell. Rates are from harmonic transition-state theory with quantum modes and no thermal expansion, times Skodje and Truhlar's tunnelling factor for a parabolic barrier. A prefactor is one saddle's rate divided by exp(−barrier/kT), so it includes the zero-point energy, which the barrier leaves out. Every method's rate has r²SCAN's prefactor, in which any other mode within 15 cm⁻¹ of zero counts as 15. The modes are the whole cell's, at the search's settings. A site's share of the time includes its vibrations' free energy, and a rate from the lowest site counts only for that site's share. Only the sites and saddles that matter most were converged at 540 eV, and have their own hybrids and modes. The rest keep the search's energies, moved as those moved on average, though a hybrid can reorder them by a few tenths of an eV. A linear fit of ours, of the hybrids' energies to interatomic distances, then picked any further minima of charge +1 that a hybrid might put under the lowest, and up to three of those were converged too. One was passed over if it lay in another relaxed film, or if its own or a neighbour's undoing showed a gain in r²SCAN, or by that fit one of over half its depth in a hybrid. No value is the fit's. It also picked saddles to converge, where their assumed heights made a hybrid's way across seem too low or too high. A step's free energy is never taken as lower than that of either end. Where unconverged minima more than halved D in that way, the weightiest were converged too. A missed hop would make D too low, and a missed deeper site too high. A real film also has rarer and deeper sites than one cell, and other defects that trap, so fewer defects should move more slowly there. A formation energy has the Fermi level at the same method's conduction edge, with the atoms at rest, counts O from ½O₂ and H from ½H₂, and has Kumagai and Oba's correction for a charge's images, as the mean over the cell's converged structures at that charge. The level is the Fermi level at which the lowest forms that were found at the two charges tie, wherever they lie in the cell. It's counted from that edge, so one in the gap is negative. D at the edge is for the Fermi level at the conduction edge, if the proton freely becomes the cell's lowest hydride or, where that was searched, its lowest hydroxyl beside two trapped electrons, which are assumed not to move. It counts H's own three modes in each. A hydride can in fact hop, which may raise it by several decades where the (+1/−1) level is in the gap, while a lower form at −1 would lower it. In, Ga and Zn count as bonded to O within 2.65, 2.35 and 2.5 Å, and to H within 2.45, 2.2 and 2.25. A bond to O is broken or made if it passes that by 0.15 Å on both sides.", "film's_making": "The film is modelled by 7 cubic, periodic and stoichiometric cells of 162 atoms, with no surface and no hydrogen of their own. A learned potential cooled each from a melt, at 10 K/ps from 1,900 to 700 K, at no pressure. 3 more of this film's cells were dropped for beginning to crystallise. r²SCAN relaxed the cells to zero pressure, though a cube keeps a shear stress of about 1 GPa, and aged them: it put a vacancy (neutral, and +2) or a proton at each O, or a hydride beside each metal atom, relaxed, undid that and relaxed again, and kept any form that was over 0.04 eV lower with no O–O or metal–metal bond. A wider search can still find lower ones. A sputtered or ALD film isn't made so, and its structure may differ.", "known_errors": "In six cells of different compositions, r²SCAN's search went on with more starts at every O and about 70% more hops, but within its limits on which minima it pairs. That moved the barrier by at most 0.04 eV (3%), and D at 300 °C by at most 0.4 of a decade. An anneal by a learned potential, of 32 ps at up to 900 K, then led to a deeper site in two, by 0.12 and 0.18 eV (9 and 15% of the barrier, and about a decade in D), or in all six, by up to 0.5, if changes that span the cell count. In 14 cells the lowest site and the two weightiest saddles were converged again in a cell eight times as large, in r²SCAN at the lower cutoff and with no new search. The heights of 27 saddles moved by 0.12 eV (root mean square; 9% of the mean barrier), and by up to 0.3, while 1 didn't converge. None of those cells was of lowered density. Some of a site's depth in a hybrid may be a gain of the film's that r²SCAN lacks. The remaining tests were of single hops in such films. At the full cutoff and with opposite finite differences, 12 hops' r²SCAN prefactors moved by 0.08 of a decade (root mean square; 20%), but the harmonic approximation itself wasn't tested. At the same structures, 31 r²SCAN barriers differed in VASP by 0.05 eV (root mean square; 6%). Against the RPA at the same structures, 36 barriers of defects with H were on average 12% lower in r²SCAN, and 7 to 8% in HSE06 and DD-PBE0, while HISS's scattered by 12%. For 24 of bare vacancies, the root mean square difference was 5% in HSE06 and DD-PBE0, 10% in r²SCAN and 14% in HISS.", "lab_check": "For H⁺ in crystalline In₂O₃, HSE06's diffusivity at 450 °C was 6 times the measured one, within our bar of 30 times, but its activation energy was 44% (0.21 eV) too high, which misses our bar of 25%. In amorphous InGaZnO₄, HSE06's diffusivity (a geometric mean of eight cells) was off from four measured ones by a factor of 12 (from the logarithms' root mean square), within the bar of 30, being about 12 times too low at 100 °C and 19 times too high at 400. Its activation energy was 54% (0.44 eV) over the slope through those four, which misses the bar of 25%, and the other methods' were 46 to 68% over. The search was widened after the first comparison, in which HSE06 had a factor of 14 and 61%. The four are from one study, by way of a later paper's figure, of films rich in H whose ratio we took to be 1:1:1, and don't lie on one line: deuterium's slope up to 200 °C is 0.89 eV, and H's from 300 °C is 1.29. In crystalline ZnO, where we set no bar as measured slopes disagree, HSE06's diffusivity at 300 °C was about 85 times two measured ones, which traps may lower. Models of films' anneals and transistors' drift that were built on like calculations have missed their tests against measurements.", "cell": {"name": "cell 1", "atoms": "In24 Ga12 Zn36 O90", "side_Å": 12.56, "film's_density_g/cm³": 6.06, "defects_per_cm³": "5e+20"}, "search": "408 relaxations and 449 tried hops (44 of them in the last stage) gave 397 minima and 341 saddles that were kept. Of those, 3 sites and 14 tops were converged at 540 eV and kept, which in r²SCAN at 300 °C have 100% of the defect's time and 81% of the resistance. The main ones are given.", "lowest_sites": [{"site": "O 106 (In2Zn)", "hydrogen": [{"nearest_O_Å": 0.996, "next_O_Å": 1.77, "between_those_O_Å": 2.72, "nearest_O's_metals": "Zn at 2.12 Å (4 O), In at 2.18 Å (6 O), In at 2.19 Å (5 O)", "Bader_charge_e": 0.62}], "film's_change": {"furthest_move": "O by 0.34 Å"}, "over_the_lowest_eV": {"r²SCAN": 0.0, "HSE06": 0.0, "DD-PBE0": 0.0, "HISS": 0.0, "HSE06, relaxed": 0.0}, "share_of_the_defect's_time_in_r²SCAN": {"100 °C": "98%", "400 °C": "94%"}}, {"site": "O 78 (In2Zn)", "hydrogen": [{"nearest_O_Å": 1.018, "next_O_Å": 1.63, "between_those_O_Å": 2.65, "nearest_O's_metals": "Zn at 2.11 Å (4 O), In at 2.21 Å (6 O), In at 2.28 Å (6 O)", "Bader_charge_e": 0.62}], "film's_change": {"furthest_move": "O by 0.27 Å"}, "over_the_lowest_eV": {"r²SCAN": 0.1, "HSE06": 0.1, "DD-PBE0": 0.1, "HISS": 0.1, "HSE06, relaxed": 0.1}, "share_of_the_defect's_time_in_r²SCAN": {"100 °C": "2%", "400 °C": "5%"}}], "lowest_way_across_in_r²SCAN": {"steps": 23, "sites": "O 109 (InZn3), O 120 (InGaZn2), O 96 (InZn3), O 81 (InZn3), O 119 (In2Zn2), O 106 (In2Zn), O 115 (In2Zn), O 87 (In2Zn2), O 109 (InZn3)"}, "limiting_steps": [{"step": "the film rearranges about the defect", "top": "a saddle", "sites": ["In2Zn2"], "H_moves_Å": 0.23, "film's_change": {"furthest_move": "Zn by 0.54 Å", "move_over_0.5_Å": "1 Zn", "bonds_broken": "1 Zn–O", "bonds_made": "1 Zn–O"}, "hydrogen": [{"nearest_O_Å": 0.983, "next_O_Å": 1.99, "between_those_O_Å": 2.92, "nearest_O's_metals": "Zn at 2.02 Å (4 O), In at 2.19 Å (6 O), In at 2.50 Å (5 O)", "Bader_charge_e": 0.59}], "atoms_within_3.5_Å_of_the_moving_H_xyz": "H 0.00 0.00 0.00; O -0.82 0.05 -0.54; O 1.19 -0.49 1.51; O 0.35 2.30 0.36; Zn -0.08 0.89 -2.21; In -1.36 -2.07 -0.65; In -1.48 1.77 1.14; Zn 2.12 -1.55 0.13; Zn -0.49 -1.05 2.37; Zn 1.57 1.44 1.65; O 0.79 -2.54 -0.91; O -1.22 -2.54 1.45; O -1.33 0.59 2.89", "imaginary_wavenumber_cm⁻¹": 64, "over_the_lowest_site_eV": {"r²SCAN": 1.33, "HSE06": 1.35, "DD-PBE0": 1.36, "HISS": 1.42, "HSE06, relaxed": 1.35}, "prefactor_from_r²SCAN's_lowest_site_THz": {"100 °C": 2.8, "200 °C": 3.0, "300 °C": 3.2, "400 °C": 3.4}, "share_of_the_network's_resistance_in_r²SCAN": {"100 °C": "36%", "400 °C": "20%"}, "sets_the_barrier_in": ["HSE06", "DD-PBE0", "HISS"]}, {"step": "the proton moves to another O", "top": "a saddle", "sites": ["In2Zn", "InZn3"], "H_moves_Å": 1.99, "film's_change": {"furthest_move": "O by 0.77 Å", "move_over_0.5_Å": "2 O and 1 Zn", "bonds_broken": "1 In–O and 1 Zn–O", "bonds_made": "1 Zn–O"}, "hydrogen": [{"nearest_O_Å": 1.209, "next_O_Å": 1.27, "between_those_O_Å": 2.39, "nearest_O's_metals": "Zn at 2.06 Å (4 O), In at 2.13 Å (5 O), In at 2.34 Å (6 O)", "Bader_charge_e": 0.59}], "atoms_within_3.5_Å_of_the_moving_H_xyz": "H 0.00 0.00 0.00; O -0.23 1.19 -0.06; O 0.40 -1.01 0.65; Zn 1.07 0.73 1.47; O -1.98 -0.71 -1.12; In -2.18 0.74 0.68; Zn -0.81 -0.07 -2.53; Zn -0.94 -1.86 1.85; Zn 1.42 -2.38 -0.31; O -1.93 -0.35 2.49; O 2.93 0.90 0.89; O 0.14 1.59 -2.96; In -0.59 2.96 -1.54", "imaginary_wavenumber_cm⁻¹": 1152, "over_the_lowest_site_eV": {"r²SCAN": 1.5, "HSE06": 1.5, "DD-PBE0": 1.51, "HISS": 1.6, "HSE06, relaxed": 1.49}, "prefactor_from_r²SCAN's_lowest_site_THz": {"100 °C": 520.0, "200 °C": 190.0, "300 °C": 110.0, "400 °C": 75.0}, "share_of_the_network's_resistance_in_r²SCAN": {"100 °C": "28%", "400 °C": "22%"}}, {"step": "the proton moves to another O", "top": "a saddle", "sites": ["InZn3", "InGaZn2"], "H_moves_Å": 1.41, "film's_change": {"furthest_move": "Zn by 0.55 Å", "move_over_0.5_Å": "1 Zn", "bonds_broken": "1 Zn–O"}, "hydrogen": [{"nearest_O_Å": 1.187, "next_O_Å": 1.26, "between_those_O_Å": 2.44, "nearest_O's_metals": "Zn at 1.99 Å (3 O), Zn at 2.01 Å (4 O), Zn at 2.04 Å (4 O)", "Bader_charge_e": 0.6}], "atoms_within_3.5_Å_of_the_moving_H_xyz": "H 0.00 0.00 0.00; O -0.89 0.72 -0.31; O 0.82 -0.93 0.26; Zn -0.42 -0.08 -2.06; In -0.24 -0.86 2.19; Zn -2.60 0.21 0.62; Zn -0.77 2.74 -0.06; O 1.28 0.58 2.56; Zn 0.82 -2.77 -0.72; O 1.35 0.35 -2.66; In 2.83 0.04 1.10; O 1.14 3.05 -0.44; O -2.05 0.15 2.58; O -1.35 -2.64 1.59; O -1.72 -1.25 -2.65; Zn 2.06 2.07 -1.90", "imaginary_wavenumber_cm⁻¹": 841, "over_the_lowest_site_eV": {"r²SCAN": 1.38, "HSE06": 1.42, "DD-PBE0": 1.43, "HISS": 1.56, "HSE06, relaxed": 1.42}, "prefactor_from_r²SCAN's_lowest_site_THz": {"100 °C": 80.0, "200 °C": 38.0, "300 °C": 24.0, "400 °C": 17.0}, "share_of_the_network's_resistance_in_r²SCAN": {"100 °C": "10%", "400 °C": "6%"}}, {"step": "the film rearranges about the defect", "top": "a saddle", "sites": ["InZn3"], "H_moves_Å": 0.38, "film's_change": {"furthest_move": "Zn by 1.31 Å", "move_over_0.5_Å": "3 Zn and 5 O", "bonds_broken": "1 In–O and 3 Zn–O", "bonds_made": "4 Zn–O"}, "hydrogen": [{"nearest_O_Å": 0.977, "next_O_Å": 2.0, "between_those_O_Å": 2.93, "nearest_O's_metals": "Zn at 2.01 Å (4 O), Zn at 2.03 Å (4 O), In at 2.28 Å (6 O)", "Bader_charge_e": 0.59}], "atoms_within_3.5_Å_of_the_moving_H_xyz": "H 0.00 0.00 0.00; O -0.25 -0.87 -0.36; O 0.16 1.44 1.38; Zn 0.13 2.39 -0.31; Zn -2.04 -1.37 0.39; In 0.59 -2.22 1.28; Zn 0.69 -1.77 -1.92; O 1.98 1.69 -0.98; O -2.81 0.32 0.79; O 2.13 -0.93 1.88; O -1.24 -1.43 2.31; O -1.10 2.21 -1.77; In -1.52 0.82 2.59; In 2.22 1.27 1.80; O 1.77 -2.72 -0.49; In -2.90 1.42 -1.07", "imaginary_wavenumber_cm⁻¹": 41, "over_the_lowest_site_eV": {"r²SCAN": 1.37, "HSE06": 1.35, "DD-PBE0": 1.34, "HISS": 1.33, "HSE06, relaxed": 1.35}, "prefactor_from_r²SCAN's_lowest_site_THz": {"100 °C": 3.0, "200 °C": 3.6, "300 °C": 4.0, "400 °C": 4.4}, "share_of_the_network's_resistance_in_r²SCAN": {"100 °C": "2%", "400 °C": "4%"}, "sets_the_barrier_in": ["r²SCAN", "HSE06, relaxed"]}], "long-range_barrier_eV": {"r²SCAN": 1.37, "HSE06": 1.35, "DD-PBE0": 1.36, "HISS": 1.42, "HSE06, relaxed": 1.35}, "its_range_across_methods": {"eV": 0.07, "percent_of_their_mean": 5}, "that_barrier_plus_the_lowest_site's_formation_energy_eV": {"r²SCAN": -0.19, "HSE06": -0.05, "DD-PBE0": 0.29, "HISS": 0.35, "HSE06, relaxed": -0.01}, "level_(+1/−1)_between_the_lowest_forms,_with_H⁻_alone_at_−1,_from_the_conduction_edge_eV": {"r²SCAN": 1.24, "HSE06": 1.07, "DD-PBE0": 0.73, "HISS": 0.65, "HSE06, relaxed": 1.03}, "that_level_with_the_lower_of_H⁻_and_a_hydroxyl_beside_two_trapped_electrons_eV": {"r²SCAN": 1.22, "HSE06": 0.92, "DD-PBE0": 0.58, "HISS": 0.49, "HSE06, relaxed": 0.88}, "methods_agree_on_that_one's_sign": true, "diffusivity": {"100 °C": {"log10_of_D_in_cm²/s": {"r²SCAN": -19.6, "HSE06": -19.9, "DD-PBE0": -20.0, "HISS": -20.8, "HSE06, relaxed": -19.8}, "range_in_decades": 1.2, "log10_of_D_at_the_edge": "the same", "proton's_over_deuteron's_in_r²SCAN": 1.6}, "200 °C": {"log10_of_D_in_cm²/s": {"r²SCAN": -15.8, "HSE06": -16.0, "DD-PBE0": -16.0, "HISS": -16.7, "HSE06, relaxed": -15.9}, "range_in_decades": 0.9, "log10_of_D_at_the_edge": "the same", "proton's_over_deuteron's_in_r²SCAN": 1.4}, "300 °C": {"log10_of_D_in_cm²/s": {"r²SCAN": -13.3, "HSE06": -13.4, "DD-PBE0": -13.5, "HISS": -14.0, "HSE06, relaxed": -13.4}, "range_in_decades": 0.7, "log10_of_D_at_the_edge": "the same", "proton's_over_deuteron's_in_r²SCAN": 1.3}, "400 °C": {"log10_of_D_in_cm²/s": {"r²SCAN": -11.6, "HSE06": -11.6, "DD-PBE0": -11.7, "HISS": -12.1, "HSE06, relaxed": -11.6}, "range_in_decades": 0.5, "log10_of_D_at_the_edge": "the same", "proton's_over_deuteron's_in_r²SCAN": 1.3}}, "Arrhenius_fit_of_D": {"activation_energy_eV": {"r²SCAN": 1.34, "HSE06": 1.37, "DD-PBE0": 1.38, "HISS": 1.44, "HSE06, relaxed": 1.36}, "log10_of_D0_in_cm²/s": {"r²SCAN": -1.6, "HSE06": -1.4, "DD-PBE0": -1.4, "HISS": -1.3, "HSE06, relaxed": -1.4}}, "notes": ["The defect was undone at 61 minima of charge +1, and the film gained under 0.05 eV at each.", "The last stage ended with some hops still worth trying.", "At 1 of the converged sites and tops the run in relaxed HSE06 failed or moved away, so the HSE06 single point stands in, plus the others' mean change on relaxing."], "run_times": ["rough r²SCAN relaxations of a search, in our DFT code, 53 runs (162 atoms): 7 to 20 s each on one H200.", "rough r²SCAN searches for saddles, from guesses or nudged elastic bands, with their descents, in our DFT code, 135 runs (163 atoms): 22 to 142 s each on one H200.", "rough r²SCAN nudged elastic bands with twice the images, and their saddles and descents, in our DFT code, 2 runs (163 atoms): 105 to 108 s each on one H200.", "rough r²SCAN searches for saddles, from guesses or nudged elastic bands, with their descents, in our DFT code, 44 runs (163 atoms): 61 to 1,376 s each on 8 vCPUs (AMD EPYC, Intel Xeon).", "rough r²SCAN relaxations of a search, in our DFT code, 14 runs (162 atoms): 44 to 240 s each on 8 vCPUs (AMD EPYC, Intel Xeon).", "rough r²SCAN nudged elastic bands with twice the images, and their saddles and descents, in our DFT code, 2 runs (163 atoms): 1,747 to 3,554 s each on 8 vCPUs (Intel Xeon).", "r²SCAN relaxation and single point, in our DFT code, 3 runs (163 atoms): 15 to 17 s each on one H200.", "single points in HSE06, DD-PBE0, HISS, with the search for lower states, in our DFT code, 12 runs (163 atoms): 38 to 78 s each on one H200.", "HSE06 relaxation and single point, in our DFT code, 3 runs (163 atoms): 20 to 27 s each on one H200.", "the whole cell's rough r²SCAN force constants, by finite differences, in our DFT code, 12 runs (163 atoms): 114 to 167 s each on one H200.", "r²SCAN saddle search and single point, in our DFT code, 9 runs (163 atoms): 13 to 20 s each on one H200.", "HSE06 saddle search and single point, in our DFT code, 9 runs (163 atoms): 25 to 39 s each on one H200.", "the molecule H₂ in each method, in our DFT code (2 atoms): 46 s on one H200.", "r²SCAN saddle search and single point, in our DFT code, 5 runs (163 atoms): 183 to 628 s each on 8 vCPUs (AMD EPYC, Intel Xeon).", "single points in HSE06, DD-PBE0, HISS, with the search for lower states, in our DFT code, 5 runs (163 atoms): 41 to 49 s each on one H100.", "HSE06 saddle search and single point, in our DFT code, 4 runs (163 atoms): 31 to 51 s each on one H100.", "the whole cell's rough r²SCAN force constants, by finite differences, in our DFT code, 5 runs (163 atoms): 127 to 139 s each on one H100."]}